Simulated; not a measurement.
{"formula": "CsGeClF2", "space_group": "P2_1/m", "property": "relaxed structure and formation energy", "method": {"name": "r²SCAN+rVV10", "program": "dft"}, "notes": ["A learned potential took the relaxation's first steps, and DFT finished it. No distortion of lower symmetry was looked for, except any that an order of spins or orbitals brings, so the crystal may be unstable against one.", "The hull is built from a list of measured and predicted phases of these elements, in the same method. Most of those were relaxed by a learned potential and then loosely by DFT, which in a few left the potential's cell as it was.", "The formation energy is relative to bcc Cs, diamond Ge, Cl₂ molecules and F₂ molecules.", "Our list of phases has no other structure of this formula, so none was compared.", "The gap of a halide in r²SCAN+rVV10 is typically 25 to 35% too narrow, by our tests."], "values": {"formation_energy_eV_per_atom": -2.312, "energy_above_hull_meV_per_atom": 61, "cohesive_energy_eV_per_atom": 3.9, "band_gap_eV": 3.86, "gap_is_direct": true, "least_direct_gap_eV": 3.86, "density_g_per_cm3": 3.71, "volume_Å3_per_atom": 24.99, "magnetic_order": "none", "dimensions_of_bonding": 3, "is_polar": false, "nearest_neighbours_Å": {"Ge–F": 1.83, "Ge–Cl": 2.39, "Cs–F": 3.04}, "neighbours": {"Cs": "6 F (2 at 3.04, 2 at 3.14 and 2 at 3.43 Å) and 3 Cl (2 at 3.43 and 1 at 3.63 Å)", "Ge": "2 F at 1.83 Å (92° apart) and 2 Cl at 2.39 and 3.09 Å [GeF₂Cl trigonal pyramid]", "Cl": "2 Ge at 2.39 and 3.09 Å (173° apart) and 3 Cs (2 at 3.43 and 1 at 3.63 Å)", "F": "1 Ge at 1.83 Å and 3 Cs (1 at 3.04, 1 at 3.14 and 1 at 3.43 Å)"}, "shortest_distances_of_other_pairs_Å": {"Ge–Ge": 3.67, "Cs–Ge": 3.93}, "lowest_mixture_of_other_formulas": [{"formula": "Cs2GeF6", "space_group": "P-3m1", "share_of_atoms": 0.6, "formation_energy_eV_per_atom": -3.067, "structure_is_by_analogy": true}, {"formula": "CsGeCl3", "space_group": "R3m", "share_of_atoms": 0.333, "formation_energy_eV_per_atom": -1.599, "structure_is_from": "the Materials Project"}, {"formula": "Ge", "share_of_atoms": 0.067}], "energy_above_that_mixture_meV_per_atom": 61}, "structure": {"cell": {"a": 5.467, "b": 6.236, "c": 7.655, "beta": 106.78}, "sites": [["Cs", "2e", 0.1891, 0.25, 0.331], ["Ge", "2e", 0.3873, 0.25, 0.8763], ["Cl", "2e", 0.815, 0.25, 0.8552], ["F", "4f", 0.2933, 0.0385, 0.7033]], "relaxed_in": "r²SCAN+rVV10", "before_relaxation": {"source": "a calculated one, made by putting other elements into a structure from the Materials Project or the Crystallography Open Database and relaxing it with the learned potential PET-OMat", "space_group": "P2_1/m", "cell": {"a": 5.677, "b": 6.483, "c": 8.075, "beta": 105.9}, "sites": [["Cs", "2e", 0.1685, 0.25, 0.3213], ["Ge", "2e", 0.3807, 0.25, 0.8524], ["Cl", "2e", 0.8072, 0.25, 0.8599], ["F", "4f", 0.3009, 0.0406, 0.6864]]}}, "notes_on_the_results": {"notes": ["Through its 2 Cl and 2 F, Ge shares corners with 2 Ge (Ge–Cl–Ge 173°). That count leaves out Cs.", "The Cs₂GeF₆ in the mixture lies 5 meV per atom below a measured form, which is in space group Fm-3m (COD 1010286).", "No moments survive from a start with parallel spins.", "The band gap is direct, at the zone-boundary point k = (0.5, 0, −0.5). The valence bands are as high at the zone-boundary point k = (0.5, 0, 0), to within 0.01 eV. Here k is in the reciprocal axes of the conventional cell."], "on_the_method": {"known_error": "On compounds with a large volume per atom in our tests, it missed measured formation enthalpies by 0.06 eV per atom and volumes by 1.7% on average. Its competing phases and elements may have used any of our builds. Put on one zero, their energies agreed within 0.13 meV per atom in nine of ten, but about one magnetic run in fifty ended in another state."}}, "run_times": {"relaxation_and_ground_state": ["r²SCAN+rVV10 single point, 2 runs (10 atoms): 17 s (36 k-points, spin-polarised) and 34 s (144 k-points) on 4 vCPUs (Intel Xeon).", "r²SCAN+rVV10 relaxation (10 atoms, 36 k-points, 8 steps): 16 s on 16 vCPUs (Intel Xeon).", "r²SCAN+rVV10 single point with band energies (10 atoms, 40 k-points, bands at 99 k-points): 10 s on 16 vCPUs (Intel Xeon).", "r²SCAN+rVV10 single point with band energies, 2 runs (10 atoms, 40 k-points): 7 s (bands at 15 k-points) and 15 s (bands at 26 k-points) on 4 vCPUs.", "Together these used 12 vCPU-minutes."]}}